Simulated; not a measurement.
{"formula": "RbKMg2P2", "space_group": "P4mm", "property": "refractive index and optical absorption", "method": {"name": "r²SCAN+rVV10 by independent particles, moved to HSE06's gap, without excitons, local fields, phonons or spin–orbit coupling", "program": "dft", "known_error": "In our tests on 54 crystals with direct gaps over 1.2 eV, it missed the refractive index measured below the gap by 3% on average, while Abbe numbers were about a quarter too high, and absorption near the edge was often only half the measured."}, "notes": ["The onsets share the error of HSE06's gap. In our tests on 150 semiconductors to which it gave 1 to 4 eV, HSE06 missed the measured gap by 0.3 eV on average, and was up to about 1 eV too narrow in ionic ones.", "The remaining notes are on the crystal's structure and ground state.", "The gap in r²SCAN+rVV10 is typically 20 to 30% too narrow, by our tests."], "values": {"refractive_index_at_long_wavelengths": 2.41, "electronic_permittivity": 5.81, "refractive_index_at_589_nm": 2.65, "refractive_index_at_589_nm_by_polarisation": {"across c": 2.66, "along c": 2.61}, "birefringence_at_long_wavelengths": 0.027, "birefringence_at_589_nm": 0.049, "abbe_number": null, "onset_of_direct_absorption_at_1_per_μm_eV": 2.54, "onset_above_band_gap_eV": 0.11, "onset_of_direct_absorption_at_10_per_μm_eV": 3.31, "direct_absorption_at_589_nm_per_μm": 0, "efficiency_of_an_ideal_solar_cell_0.5_μm_thick_by_direct_absorption_percent": 10.8}, "structure": {"cell": {"a": 4.455, "c": 7.712}, "sites": [["Rb", "1a", 0, 0, 0], ["K", "1b", 0.5, 0.5, 0.2793], ["Mg", "2c", 0.5, 0, 0.6329], ["P", "1a", 0, 0, 0.4517], ["P", "1b", 0.5, 0.5, 0.8128]], "relaxed_in": "r²SCAN+rVV10", "starting_structure": "a calculated one from the Open Quantum Materials Database"}, "ground_state": {"method": "r²SCAN+rVV10", "program": "dft", "energy_above_hull_meV_per_atom": 4, "magnetic_order": "none"}, "notes_on_the_results": {"notes": ["Every transition is moved up by 0.27 eV, which makes the least direct gap 2.50 eV, as in HSE06. The band gap in HSE06 is 2.43 eV, and without phonons nothing is absorbed between the two.", "The transition across r²SCAN+rVV10's least direct gap, at Γ, is allowed: its Kane energy 2|p|²/m is 5.22 eV, as a mean over polarisations (7.8 across c and 0.00 along c). That is summed over the 2 transitions within about 0.03 eV of the lowest.", "Some polarisation reaches 1 per μm at 2.52 eV, and at 2.95 eV all of them do, a spread of 0.43 eV. By axis, it is first reached at 2.52 eV across c and 2.95 eV along c.", "Up to 9 eV, the mean ε₂, smoothed by 0.1 eV, has peaks of 12 at 4.3 eV and 13 at 5.1 eV.", "The mean index rises by 0.2724 from 656 to 486 nm, for an Abbe number of 6.1, which doesn't count, since the crystal absorbs at or near those wavelengths.", "Sunlight (AM1.5G) offers 7.2 mA/cm² above the band gap of 2.43 eV, of which a film 500 nm thick on a mirror, with no reflection at its front, absorbs 5.5 by direct transitions. With only the radiative loss of a perfect absorber with that gap, a film's efficiency would be 10.8%."]}, "run_times": {"this_property": ["HSE06 single point with band energies (6 atoms, 75 k-points, bands at 3 k-points): 11 s on 16 vCPUs (AMD EPYC).", "r²SCAN+rVV10 single point with independent-particle optics (6 atoms, 100 k-points, 50-point k-mesh for the optics, 53 bands, k·p interpolation between the k-points): 42 s on 4 vCPUs (Intel Xeon).", "r²SCAN+rVV10 single point with independent-particle optics (6 atoms, 100 k-points, 1 k-point for the optics, 12 empty bands): 21 s on 4 vCPUs (Intel Xeon).", "Together these used 7.1 vCPU-minutes."]}}